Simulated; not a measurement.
{"formula": "MgFe2O4", "space_group": "C2/m", "property": "magnetocrystalline anisotropy and orbital moments", "method": {"name": "r²SCAN with spin–orbit coupling, in the projected form, by second variation", "program": "dft", "known_error": "On insulators with first-row d³ or high-spin d⁵ ions in our tests, it missed the measured anisotropy by up to 0.35 meV per magnetic atom. On eight of those in the DFT code, second variation missed by up to 0.13 meV, which was half of that crystal's measured value, and gave the wrong sign for one with a tiny anisotropy. r²SCAN has no unique form for spins that can tilt. On 60 random magnets with small cells, in the DFT code but with older PAW data and coarser k-meshes, the spin–orbit part in its multicollinear form, which we trust less, differed from the projected form's by a median of 21%, and had the other sign for 6. In the projected form, second variation came within 10% of self-consistent runs for 56 of the 58 of those that had both."}, "notes": ["The anisotropy is for 0 K, and includes the dipolar energy. We haven't tested the orbital moments against measurements.", "An element's sites are numbered as they come in the structure.", "The remaining notes are on the crystal's structure and ground state.", "In our tests on oxides, the gap in r²SCAN with a U missed measured ones by 0.5 eV on average, and was about as often too wide as too narrow.", "r²SCAN+U can choose the wrong magnetic order, or give one to a crystal that really has none."], "caution": "Some of these results are doubtful; see the notes after them.", "values": {"anisotropy_constant_MJ_per_m3": 0.17, "anisotropy_energy_meV_per_magnetic_atom": 0.038, "easy_axis": "[1 0.75 0.15]", "hard_axis": "[−0.09 1 −0.17]", "direction_is_clear_of_the_known_error": false, "orbital_moments_μB": {"spins along [1 0.75 0.15]": {"Fe": 0.016}, "spins along [0.16 0.37 1]": {"Fe": 0.016}}}, "measured": ["Measured on MgFe2O4 (Fd-3m): magnetic anisotropy constant -0.0025 MJ/m³.", "Measured on MgFe2O4 (spinel, Fd-3m): magnetic anisotropy constant -0.0025 MJ/m³ (298 K, K1)."], "structure": {"cell": {"a": 10.798, "b": 2.986, "c": 5.079, "beta": 116.66}, "sites": [["Mg", "2a", 0, 0, 0], ["Fe", "4i", 0.2904, 0, 0.2933], ["O", "4i", 0.1333, 0, 0.4452], ["O", "4i", 0.3611, 0, 0.0053]], "relaxed_in": "r²SCAN+U (U = 2.5 eV on Fe)", "starting_structure": "a calculated one from the Alexandria database"}, "ground_state": {"method": "r²SCAN+U", "program": "dft", "energy_above_hull_meV_per_atom": 101, "magnetic_order": "antiferromagnetic"}, "notes_on_the_results": {"notes": ["In the calculated order, spins are opposed in all of the Fe–Fe pairs at 2.99 Å and in half at 3.01 Å. The real crystal's pattern can be another.", "Spin–orbit coupling is added to the collinear state by second variation. In r²SCAN the spin moments within atomic spheres are Fe ±3.77, O1 ±0.08, O2 ±0.16 μB. This calculation leaves out the U, so its moments and gap differ from the ground state's. Without spin–orbit coupling, and on a rough k-mesh, the gap is about 1.7 eV.", "The easiest direction comes out as [1 0.75 0.15]. Spins along [0.16 0.37 1] cost 0.0379 meV per magnetic atom more, and along [−0.09 1 −0.17], the hardest, 0.1122. The barrier between the first two is K = 0.166 MJ/m³. K is less than semilocal functionals usually miss by in an insulator, so which direction is easier isn't settled. The order has less symmetry than the crystal, and this is for the domain whose spins are reversed by the shortest step along [110] and kept by that along [1 −1 0].", "In meV per magnetic atom, the energy along [0.16 0.37 1] less that along [1 0.75 0.15] is made of +0.043 from spin–orbit coupling in second variation and −0.005 from the dipolar fields between the atoms (without a sample's shape). Half the change in each element's spin–orbit energy is Mg +0.000, Fe +0.025, O +0.016. That splits what two elements cause together equally between them, and would add up to the first part if second order were exact.", "Orbital moments are means over a site's atoms, projected on orthogonalised (Löwdin) atomic orbitals, in second variation, and positive where parallel to the atom's spin.", "The dipolar part is summed over the spin density of the run without spin–orbit coupling. It leaves out each atom's field on itself, taking an atom to be all the points that lie nearest to it. With touching spheres as the atoms, it would be +0.004 meV per magnetic atom, in place of −0.005.", "In its projected form, r²SCAN sees the spin density only along the direction that is being tested, so a tilt of the spins away from that direction has no exchange field.", "The finest k-mesh has 512 points, with a smearing of 0.05 eV. The directions are compared by their free energies at that smearing. The PAW data and the cutoff, of 594 eV, are the defaults of the DFT code.", "The remaining notes are on the crystal's structure and ground state.", "The crystal lies 101 meV per atom above another structure of this formula, one from the Materials Project in space group P4_122.", "In its magnetic order, a distortion strains the crystal by up to 0.2% and shifts atoms by up to 0.01 Å, which is averaged out in the structure that is given."]}, "run_times": {"this_property": ["r²SCAN single point (14 atoms, 64 k-points, spin-polarised): 9 s on 4 vCPUs (Intel Xeon).", "NumPy and SciPy, dipolar sum over the spin density: 4 s on 4 vCPUs (Intel Xeon).", "r²SCAN single point with force-theorem magnetic anisotropy, continued from the converged state, 2 runs (14 atoms, 64 k-points, spin-polarised): 38 s and 2.4 min (512-point k-mesh for the non-self-consistent bands) on 4 vCPUs (Intel Xeon).", "Together these used 13 vCPU-minutes."]}}